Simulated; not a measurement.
{"formula": "TiNb14Sn", "space_group": "P4/mmm", "property": "electric field gradients and quadrupole couplings", "method": {"name": "r²SCAN", "program": "dft", "known_error": "In our tests on 74 crystals, 83 quadrupole couplings of various elements lay typically 10% from the measured ones, and within 25% four times in five, though small ones can be far off."}, "notes": ["The gradients are for atoms at rest. Vzz is the tensor's principal value of largest size. A coupling is the size of eQVzz/h, for the isotope's tabulated quadrupole moment Q (Stone, IAEA, INDC(NDS)-0833, 2021). A site's number counts its element's sites in the structure's order.", "Spin–orbit coupling is left out, which can move the gradients at and beside Sn. In our tests it moved some heavy elements' by next to nothing, and Bi's in Bi₂Se₃ by over half."], "caution": "Some of these results are doubtful; see the notes after them.", "values": {"sites": {"Ti": {"Vzz_1e21_V_per_m2": -1.38, "asymmetry": 0.0, "isotope": "49Ti", "quadrupole_coupling_size_MHz": 8.26, "highest_NQR_line_MHz": 1.77}, "Nb1": {"Vzz_1e21_V_per_m2": 0.82, "asymmetry": 0.0, "Vzz_axis": "along c", "isotope": "93Nb", "quadrupole_coupling_size_MHz": 6.38, "highest_NQR_line_MHz": 1.06}, "Nb2": {"Vzz_1e21_V_per_m2": 12.0, "asymmetry": 0.0, "Vzz_axis": "along c", "isotope": "93Nb", "quadrupole_coupling_size_MHz": 92.9, "highest_NQR_line_MHz": 15.5}, "Nb3": {"Vzz_1e21_V_per_m2": -1.85, "asymmetry": 0.74, "Vzz_axis": "at right angles to c", "isotope": "93Nb", "quadrupole_coupling_size_MHz": 14.3, "highest_NQR_line_MHz": 2.28}, "Nb4": {"Vzz_1e21_V_per_m2": 10.6, "asymmetry": 0.01, "Vzz_axis": "at right angles to c", "isotope": "93Nb", "quadrupole_coupling_size_MHz": 82.3, "highest_NQR_line_MHz": 13.7}, "Nb5": {"Vzz_1e21_V_per_m2": 2.38, "asymmetry": 0.44, "Vzz_axis": "along its bonds to Nb and Sn", "isotope": "93Nb", "quadrupole_coupling_size_MHz": 18.4, "highest_NQR_line_MHz": 3.02}, "Sn": {"Vzz_1e21_V_per_m2": -0.93, "asymmetry": 0.0}}}, "structure": {"cell": {"a": 6.633, "c": 6.618}, "sites": [["Ti", "1a", 0, 0, 0], ["Nb", "1b", 0, 0, 0.5], ["Nb", "1d", 0.5, 0.5, 0.5], ["Nb", "2e", 0, 0.5, 0.5], ["Nb", "2f", 0, 0.5, 0], ["Nb", "8r", 0.2446, 0.2446, 0.2584], ["Sn", "1c", 0.5, 0.5, 0]], "relaxed_in": "r²SCAN", "starting_structure": "a calculated one from the Alexandria database"}, "ground_state": {"method": "r²SCAN", "program": "dft", "energy_above_hull_meV_per_atom": 43, "magnetic_order": "none"}, "notes_on_the_results": {"notes": ["By Löwdin's projections, Nb2's d orbitals hold 4.36 electrons, and dxy + dx²−y² − (dxz + dyz)/2 − dz² is +0.20, with z along the axis of Vzz; Nb4's d orbitals hold 4.35 electrons, and dxy + dx²−y² − (dxz + dyz)/2 − dz² is +0.19, with z along the axis of Vzz; Nb5's d orbitals hold 4.36 electrons, and dxy + dx²−y² − (dxz + dyz)/2 − dz² is +0.12, with z along the axis of Vzz. These counts move charge from anions to cations, so they compare only between sites with like neighbours, and to about 0.03 electron. A positive imbalance makes Vzz more positive, but uneven p orbitals, which aren't counted, often outweigh it.", "At Ti and Sn, a coarser mesh of k-points may change the gradient by up to a quarter, or by 0.04 × 10²¹ V/m² where it is small."]}, "run_times": {"this_property": ["r²SCAN single point with electric field gradients (16 atoms, 640 k-points): 30 s on 16 vCPUs (Intel Xeon).", "r²SCAN single point with electric field gradients (16 atoms, 320 k-points): 75 s on 4 vCPUs (Intel Xeon).", "r²SCAN single point (16 atoms, 686 k-points): 34 s on 16 vCPUs (Intel Xeon).", "Together these used 22 vCPU-minutes."]}}